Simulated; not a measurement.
{"property": "how strain changes a hop's barrier", "host": "3C-SiC", "formula": "SiC", "defect": "an interstitial S", "symbol": "S_i", "method": "Plane-wave PAW DFT, in a supercell of 256 sites with one k-point away from Γ, Gaussian smearing of 0.01 eV and no symmetry, at 0 K and without vibrations, dispersion or spin–orbit coupling. The starts are the lowest form and the highest saddle of the lowest path for long-range travel that a search with elastic bands had found in r²SCAN, without strain and with an older build. r²SCAN relaxed the atoms to 0.005 eV/Å without strain, and to 0.01 at each strain of the series. The saddle, to twice those forces, came from a minimum-mode search that tested its curvature and order once but not its ends, and was mostly followed by relaxations across that mode and our own Newton steps along it. HSE06 and PBEsol each moved the atoms again, without strain. Each method has its own lattice and elastic constants, and its cutoff's middle is 450 eV in r²SCAN, 390 eV in HSE06 and 390 eV in PBEsol. Each relaxed cell was searched for lower electronic states. A strained one starts from the unstrained structure and magnetic order, so another form may come lower under strain. Dipoles come from the stress less the perfect supercell's, averaged over the defect's own symmetry. Charged formation energies have Kumagai and Oba's correction, with r²SCAN's static permittivity and its slope in the strain. Their dipoles take the band edge's own slope, in place of the program's estimated offset. A barrier is a plain difference of energies.", "known_error": "This kind missed its check against measurements. The main methods missed five measured migration volumes, all small, by 93% of their mean size on average. Only one was in a host with a gap, germanium, where r²SCAN has the right sign but over twice the size. No saddle's anisotropy was checked. A migration volume can depend on the supercell's size, mostly in oxides and Ge. In r²SCAN a larger supercell changed 13 of 77 migration volumes by over 10% and 0.5 Å³, with a median of 19% among those. Ten of them were among the 32 in oxides, and two among the five in Ge.", "definitions": "Strain and stress are positive in tension. The conventional cell's a lies along x and its b in the plane of x and y, and tensors are listed as xx, yy, zz, yz, xz and xy. The elastic dipole is minus the formation energy's slope in the strain, with the atoms' chemical potentials fixed. The relaxation volume is that energy's slope in the pressure, where 1 Å³ is 6.24 meV/GPa. It's the crystal's change of volume at a fixed number of sites. An atom's listed neighbours are only its nearest, and may leave out bonds that are over about a tenth longer. A charged defect's values depend on where its electrons go, and have the Fermi level tied to the valence band's top unless they name the conduction band. Where a strain splits either edge, dipoles and slopes take its mean. The barrier is the saddle's energy over the lowest form's, which needn't lie beside it, and leaves out the defect's formation. The migration dipole is the saddle's less the mean over the lowest form's orientations, and a positive migration volume means that pressure raises the barrier. Under biaxial strain the crystal is a film on the named plane with a free face, and under uniaxial stress a bar along the named direction with free sides, both by linear elasticity. Slopes are for the printed orientation under each equivalent plane or direction. The series takes at each sign the one that lowers the energy most, as if the defect could turn, and does so for the form and the saddle separately, so it gives the easiest copy of this hop, which needn't be enough for long-range travel. The barrier's slopes hold only while a strain splits the lowest form's orientations by less than kT.", "notes": ["In its lowest form the added S has taken a site of C, and the lattice nearby has made room for the C that it ousted.", "This charge needn't be the stable one at a given Fermi level.", "The series changes the barrier by more than the margin at which the search met another saddle on this path and another form. No such rival was strained, so at the larger strains this needn't be the barrier to travel."], "host_crystal": {"space_group": "F-43m", "a_b_c_Å": {"r²SCAN": [4.357, 4.357, 4.357], "HSE06": [4.349, 4.349, 4.349], "PBEsol": [4.356, 4.356, 4.356]}, "volume_per_atom_Å3": {"r²SCAN": 10.34, "HSE06": 10.28, "PBEsol": 10.33}, "bulk_modulus_GPa": {"r²SCAN": 226, "HSE06": 232, "PBEsol": 221}, "elastic_constants_in_r²SCAN_GPa": {"C11": 413, "C12": 133, "C44": 260}, "band_gap_eV": {"r²SCAN": 1.72, "HSE06": 2.22, "PBEsol": 1.24}, "gap_under_pressure_meV_per_GPa": {"r²SCAN": -2.8, "HSE06": -2.6, "PBEsol": -4.0}}, "lowest_form": {"charge": 2, "net_spin_μB": 0, "structure_in_r²SCAN": {"point_group_within_0.04_Å": "m", "in_words": "One S has 4 Si at 2.13 to 2.24 Å, and lies on a site of C, which in the perfect crystal has 4 neighbours at a mean 1.89 Å. One C has 1 C at 1.36 Å and 3 Si at 1.87 to 1.90 Å, and lies 0.53 Å from a site of C, which in the perfect crystal has 4 neighbours at a mean 1.89 Å. One C lies between the sites, with 1 C at 1.36 Å and 2 Si at 1.71 to 1.80 Å. The host's other largest moves are Si by 0.51 Å and Si by 0.34 Å.", "nearest_atoms_Å": ["S 1.49 -1.49 -0.13", "C -0.47 0.47 -0.49", "C -1.02 1.02 0.63", "Si -2.15 2.15 1.20", "Si 0.20 -0.20 1.16", "Si -1.87 -0.41 -1.38", "Si 0.41 1.87 -1.37", "Si 2.72 -2.72 1.10", "Si 0.18 -2.69 -1.41", "Si 2.69 -0.18 -1.41"]}, "Bader_charges_and_volumes_in_r²SCAN": "S -1.67 e and 19.6 Å³; C -1.75 e and 12.4 Å³; C -1.38 e and 11.1 Å³; the perfect host's C -2.89 e and 16.4 Å³; the perfect host's Si +2.89 e and 4.2 Å³", "elastic_dipole_eV": {"r²SCAN": [30.5, 30.5, 27.5, 5.8, -5.8, -10.6], "HSE06": [30.4, 30.4, 27.1, 5.7, -5.7, -10.7], "PBEsol": [29.3, 29.3, 25.9, 5.1, -5.1, -10.2]}, "relaxation_volume_Å3": {"r²SCAN": 20.9, "HSE06": 20.2, "PBEsol": 20.4}, "relaxation_volume_with_the_Fermi_level_at_the_conduction_band_Å3": {"r²SCAN": 20.0, "HSE06": 19.4, "PBEsol": 19.1}}, "saddle": {"charge": 2, "net_spin_μB": 0, "structure_in_r²SCAN": {"point_group_within_0.04_Å": "1", "in_words": "One S lies between the sites, with 1 C at 1.66 Å, 1 Si at 2.00 Å and 1 Si at 2.19 Å. One C has 1 S at 1.66 Å and 2 Si at 1.83 to 1.84 Å, and lies 0.53 Å from a site of C, which in the perfect crystal has 4 neighbours at a mean 1.89 Å. The host's other largest moves are Si by 0.71 Å and Si by 0.31 Å.", "nearest_atoms_Å": ["C -0.02 0.75 -0.35", "S 0.02 -0.75 0.35", "Si -1.10 1.57 0.89", "Si 1.32 1.49 -1.36", "Si 1.83 -1.15 1.13", "Si -1.14 -0.96 -1.49"]}, "Bader_charges_and_volumes_in_r²SCAN": "S -0.62 e and 14.1 Å³; C -1.72 e and 12.6 Å³", "elastic_dipole_eV": {"r²SCAN": [32.4, 26.7, 17.8, -1.0, 6.7, -6.8], "HSE06": [31.8, 26.3, 17.5, -0.5, 6.5, -6.3], "PBEsol": [29.8, 25.4, 17.5, -1.6, 6.1, -6.5]}, "relaxation_volume_Å3": {"r²SCAN": 18.1, "HSE06": 17.4, "PBEsol": 17.5}, "relaxation_volume_with_the_Fermi_level_at_the_conduction_band_Å3": {"r²SCAN": 17.2, "HSE06": 16.6, "PBEsol": 16.3}}, "hop": {"largest_moves_between_its_ends": "S by (0.6, -0.8, 0.5) Å, Si by (0.9, 0.3, -0.2) Å and C by (-0.3, -0.8, 0.0) Å", "barrier_eV": {"r²SCAN": 2.48, "HSE06": 2.49, "PBEsol": 2.03}, "migration_dipole_eV": {"r²SCAN": [2.8, -2.8, -11.7, -1.0, 6.7, -6.8], "HSE06": [2.4, -3.0, -11.8, -0.5, 6.5, -6.3], "PBEsol": [1.7, -2.8, -10.6, -1.6, 6.1, -6.5]}, "migration_volume_Å3": {"r²SCAN": -2.8, "HSE06": -2.9, "PBEsol": -2.8}, "slopes_of_the_barrier": {"meV_per_%_of_biaxial_strain": {"(0 0 1)": {"r²SCAN": -76, "HSE06": -73, "PBEsol": -63}, "(0 1 0)": {"r²SCAN": 71, "HSE06": 74, "PBEsol": 70}, "(1 0 0)": {"r²SCAN": 164, "HSE06": 164, "PBEsol": 146}}, "meV_per_%_of_strain_under_uniaxial_stress": {"[1 1 0]": {"r²SCAN": 23, "HSE06": 21, "PBEsol": 28}, "[1 -1 0]": {"r²SCAN": -104, "HSE06": -98, "PBEsol": -95}, "[1 0 -1]": {"r²SCAN": 101, "HSE06": 100, "PBEsol": 94}, "[0 1 1]": {"r²SCAN": 96, "HSE06": 92, "PBEsol": 92}, "[0 1 -1]": {"r²SCAN": 78, "HSE06": 82, "PBEsol": 63}, "[1 0 1]": {"r²SCAN": -26, "HSE06": -22, "PBEsol": -21}}}, "classical_rates_with_an_assumed_prefactor_of_1e13_per_s": {"at_400_°C": {"log10_of_hops_per_s": {"r²SCAN": -5.6, "HSE06": -5.6, "PBEsol": -2.2}, "factor_at_1_GPa_of_pressure": {"r²SCAN": 1.3, "HSE06": 1.4, "PBEsol": 1.4}, "range_of_the_methods_in_decades": 3.4}, "at_1000_°C": {"log10_of_hops_per_s": {"r²SCAN": 3.2, "HSE06": 3.1, "PBEsol": 5.0}, "factor_at_1_GPa_of_pressure": {"r²SCAN": 1.2, "HSE06": 1.2, "PBEsol": 1.2}, "range_of_the_methods_in_decades": 1.8}}}, "agreement_of_the_methods": "Each of the defect's volumes and slopes has 3 methods. Of the 14 that aren't close to zero, they agree on every sign, and their range is a median 6% of the largest size.", "series_in_r²SCAN": {"hydrostatic_pressure": {"volume_change_%": [-1.5, 0.0, 1.5], "pressure_GPa": [3.5, 0.0, -3.29], "lowest_form": {"mean_distance_from_S_to_its_4_nearest_Si_Å": [2.173, 2.185, 2.196]}, "saddle": {"mean_distance_from_S_to_its_1_nearest_C_Å": [1.649, 1.656, 1.662]}, "barrier_eV": [2.426, 2.485, 2.543]}, "biaxial_strain_on_(0 0 1)_unless_another_is_named": {"strain_%": [-2.0, -1.0, 0.0, 1.0, 2.0], "stress_GPa": [-9.86, -4.76, 0.0, 4.44, 8.59], "volume_change_per_unit_strain": 1.35, "lowest_form": {"plane": ["(0 1 0)", "(0 1 0)", null, "(0 0 1)", "(0 0 1)"], "mean_distance_from_S_to_its_4_nearest_Si_Å": [2.164, 2.174, 2.185, 2.195, 2.205]}, "saddle": {"plane": ["(1 0 0)", "(1 0 0)", null, "(0 0 1)", "(0 0 1)"], "mean_distance_from_S_to_its_1_nearest_C_Å": [1.639, 1.647, 1.656, 1.662, 1.668]}, "barrier_eV": [2.21, 2.342, 2.485, 2.442, 2.399]}, "uniaxial_stress_along_[1 1 0]_unless_another_is_named": {"strain_%": [-1.0, 0.0, 1.0], "stress_GPa": [-5.02, 0.0, 4.75], "volume_change_per_unit_strain": 0.72, "lowest_form": {"direction": ["[1 1 0]", null, "[1 -1 0]"], "mean_distance_from_S_to_its_4_nearest_Si_Å": [2.18, 2.185, 2.19]}, "saddle": {"direction": ["[1 0 -1]", null, "[1 -1 0]"], "mean_distance_from_S_to_its_1_nearest_C_Å": [1.647, 1.656, 1.655]}, "barrier_eV": [2.464, 2.485, 2.497]}}, "run_times": ["r²SCAN relaxation and search for lower states of the perfect supercell, in the DFT code (256 atoms): 128 s on 8 vCPUs (AMD EPYC).", "r²SCAN relaxation and search for lower states, in the DFT code (257 atoms): 331 s on 8 vCPUs (AMD EPYC 9755).", "r²SCAN relaxations and searches for lower states under strain of the perfect supercell, in the DFT code, 7 runs (256 atoms): 185 to 572 s each on 8 vCPUs (AMD EPYC).", "r²SCAN relaxations and searches for lower states under strain, in the DFT code (257 atoms): 2,256 s on 8 vCPUs (AMD EPYC 9755).", "r²SCAN saddle search and search for lower states, in the DFT code (257 atoms): 815 s on 8 vCPUs (Intel Xeon).", "r²SCAN saddle searches and searches for lower states under strain, in the DFT code (257 atoms): 3,797 s on 8 vCPUs (AMD EPYC 9755).", "HSE06 relaxation and search for lower states of the perfect supercell, in the DFT code (256 atoms): 32 s on one H200.", "HSE06 relaxation and search for lower states, in the DFT code (257 atoms): 28 s on one H100.", "HSE06 saddle search and search for lower states, in the DFT code (257 atoms): 48 s on one H100.", "PBEsol relaxation and search for lower states of the perfect supercell, in the DFT code (256 atoms): 73 s on 8 vCPUs (AMD EPYC).", "PBEsol relaxation and search for lower states, in the DFT code (257 atoms): 302 s on 8 vCPUs (Intel Xeon).", "PBEsol saddle search and search for lower states, in the DFT code (257 atoms): 365 s on 8 vCPUs (Intel Xeon)."]}